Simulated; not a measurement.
{"formula": "Tl4La3CeSe8", "space_group": "R-3m", "property": "relaxed structure and formation energy", "method": {"name": "r²SCAN+rVV10", "program": "our DFT code", "known_error": "On compounds with a large volume per atom in our tests, it missed measured formation enthalpies by 0.06 eV per atom and volumes by 1.7% on average."}, "notes": ["A learned potential took the relaxation's first steps, and DFT finished it. No distortion of lower symmetry was looked for, except any that an order of spins or orbitals brings, so the crystal may be unstable against one.", "The values with spin–orbit coupling rest on a further run, with no atom moved and the spins started along c. All the others leave it out. In our tests on six compounds, our DFT code and VASP differed by 0.01 eV per atom on average in the coupling's effect on the formation energy.", "The hull is built from a list of measured and predicted phases of these elements, in the same method. Most of those were relaxed by a learned potential and then loosely by DFT, which in a few left the potential's cell as it was.", "Without spin–orbit coupling, which lowers free atoms of Tl, Pb, Bi and Po, the cohesive energy is too high.", "A label such as Tl1 counts that element's sites, in the structure's order.", "Our list of phases has no other structure of this formula, so none was compared.", "r²SCAN leaves the 4f electron of trivalent Ce at the Fermi level, which can make an insulator a metal. A partly filled 4f shell has several states in r²SCAN, and a calculation can end in one that is up to 0.1 eV per atom above the lowest.", "r²SCAN+rVV10 can choose the wrong magnetic order, or give one to a crystal that really has none.", "The moment on Ce is the spin alone, without the orbital moment, which opposes the spin and is usually larger."], "caution": "Some of these results are doubtful; see the notes after them.", "values": {"formation_energy_eV_per_atom": -1.628, "energy_above_hull_meV_per_atom": 0, "cohesive_energy_eV_per_atom": 4.63, "band_gap_eV": 0.98, "density_g_per_cm3": 6.61, "volume_Å3_per_atom": 31.52, "magnetic_order": "ferromagnetic", "kind_of_order_is_decided_in_this_method": false, "net_moment_μB_per_formula_unit": 1.0, "formation_energy_with_spin_orbit_eV_per_atom": -1.59, "band_gap_with_spin_orbit_eV": 0.92, "dimensions_of_bonding": 3, "is_polar": false, "nearest_neighbours_Å": {"Ce–Se": 2.99, "La–Se": 3.01, "Tl–Se": 3.33}, "neighbours": {"Tl1": "6 Se at 3.35 Å [TlSe₆ octahedron, angles 82 to 98°]", "Tl2": "6 Se at 3.33 Å [TlSe₆ octahedron, angles 82 to 98°]", "La": "6 Se at 3.01 Å [LaSe₆ octahedron, angles 86 to 94°]", "Ce": "6 Se at 2.99 Å [CeSe₆ octahedron, angles 87 to 93°]", "Se1": "3 La at 3.01 Å and 3 Tl at 3.33 Å", "Se2": "1 Ce at 2.99 Å, 2 La at 3.01 Å and 3 Tl (2 at 3.33 and 1 at 3.35 Å)"}, "lowest_mixture_of_other_formulas": [{"formula": "TlLaSe2", "space_group": "R-3m", "share_of_atoms": 0.75, "formation_energy_eV_per_atom": -1.645, "structure_is_by_analogy": true}, {"formula": "TlCeSe2", "space_group": "R-3m", "share_of_atoms": 0.25, "formation_energy_eV_per_atom": -1.577, "structure_is_by_analogy": true}], "energy_above_that_mixture_meV_per_atom": 0}, "structure": {"cell": {"a": 8.749, "c": 22.821}, "sites": [["Tl", "3a", 0, 0, 0], ["Tl", "9e", 0.5, 0, 0], ["La", "9d", 0.5, 0, 0.5], ["Ce", "3b", 0, 0, 0.5], ["Se", "6c", 0, 0, 0.2384], ["Se", "18h", 0.1654, 0.8346, 0.5714]], "relaxed_in": "r²SCAN+rVV10", "before_relaxation": {"source": "a calculated one from the Alexandria database", "space_group": "R-3m", "cell": {"a": 8.827, "c": 23.098}, "sites": [["Tl", "3a", 0, 0, 0], ["Tl", "9e", 0.5, 0, 0], ["La", "9d", 0.5, 0, 0.5], ["Ce", "3b", 0, 0, 0.5], ["Se", "6c", 0, 0, 0.2371], ["Se", "18h", 0.1651, 0.8349, 0.5701]]}}, "notes_on_the_results": {"notes": ["Through its 6 Se, Tl1 shares edges with 6 Tl and 6 La, and corners with 6 Ce. Through its 6 Se, Tl2 shares edges with 6 Tl, 4 La and 2 Ce, and corners with 6 La. Through its 6 Se, La shares edges with 6 Tl, 4 La and 2 Ce, and corners with 6 Tl. Through its 6 Se, Ce shares edges with 6 Tl and 6 La, and corners with 6 Tl.", "The formation energy is relative to hcp Tl, double hcp La, fcc Ce and trigonal Se.", "The magnetic order is undecided, since the lowest states are too close to rank with confidence.", "Whether the band gap is direct is left open, since the calculated cell is nearly 4 copies of a smaller one, whose bands it folds together.", "Beside the open 4f shell of trivalent Ce, the gap in r²SCAN+rVV10 usually opens at the 4f levels, and one of this size was typically a third of HSE06's in our tests."]}, "run_times": {"relaxation_and_ground_state": ["The learned potential PET-MAD, first guess at the structure, which DFT may not use (16 atoms): 12 s on 4 vCPUs (Intel Xeon).", "Our DFT code, r²SCAN+rVV10 single point, 3 runs (16 atoms): from 33 s (4×4×4 k-mesh, light settings) to 7.0 min (25 k-points, spin-polarised) on 4 vCPUs (Intel Xeon), summing to 8.1 min.", "Our DFT code, r²SCAN+rVV10 single point, 7 runs (spin-polarised): from 42 s (16 atoms, 4×4×4 k-mesh, light settings) to 9.5 min (16 atoms, 72 k-points) on 16 vCPUs (Intel Xeon), summing to 24 min.", "Our DFT code, r²SCAN+rVV10 relaxation, 4 runs (16 atoms, spin-polarised): from 1.9 min (108 k-points, 3 steps) to 27 min (48 k-points, 7 steps) on 16 vCPUs (Intel Xeon), summing to 36 min.", "Our DFT code, r²SCAN+rVV10 relaxation, 2 runs (32 atoms, spin-polarised): 25 min (24 k-points, 5 steps) and 49 min (48 k-points, 2 steps) on 32 vCPUs (Intel Xeon).", "Our DFT code, r²SCAN+rVV10 relaxation, with its SCF unconverged, 3 runs (spin-polarised): from 4.5 min (16 atoms, 48 k-points) to 22 min (32 atoms, 48 k-points) on 16 vCPUs (Intel Xeon), summing to 38 min.", "Our DFT code, r²SCAN+rVV10 single point with band energies, 3 runs (16 atoms, spin-polarised): from 4.6 min (3×3×3 k-mesh, bands at 16 k-points) to 12 min (72 k-points, bands at 40 k-points) on 16 vCPUs (Intel Xeon), summing to 28 min.", "Our DFT code, r²SCAN+rVV10+SOC single point with band energies (16 atoms, 3×3×3 k-mesh, bands at 16 k-points): 11 min on 16 vCPUs (Intel Xeon).", "Together these used 76 vCPU-hours."]}}